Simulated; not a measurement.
{"formula": "Yb8Si11", "space_group": "Imm2", "property": "surface energy and work function", "of": {"face": "(0 1 1)", "terminations": ["Si, with YbSi at 0.66 Å beneath it as cut", "Si, with Yb at 0.66 Å beneath it as cut"]}, "method": {"name": "r²SCAN on a slab", "program": "dft", "known_error": "In our r²SCAN tests, work functions were 0.2 eV too low on average and up to 0.7 (37 faces of 16 crystals), and five elements' mean surface energies within 21% of measurement; compounds' are untested."}, "notes": ["The surface stress is rough: in our test on one face of a metal, it went from 0.8 to 1.9 N/m with the mesh and the thickness.", "The cut isn't flat, but goes round some atoms.", "The slab's two sides differ, so its energy and stress are their means, and any pair of numbers is in the order of the terminations.", "The slab is bare and stoichiometric. A learned potential (PET-OMat) chose its cut and starting positions, from which r²SCAN relaxed it, with its middle held. A reconstruction may have been missed, and no other thickness was tried.", "The values leave out spin–orbit coupling.", "The remaining notes are on the crystal's structure and ground state.", "r²SCAN binds trivalent Yb too weakly, by about 0.6 eV for each Yb atom beyond its usual error, and divalent YbCl₂ by 0.4, in our tests against measurement. It also puts Yb's filled 4f levels too high, which narrows the gap of a compound of divalent Yb or closes it."], "caution": "The crystal's structure or ground state is in some doubt; see the notes after the results.", "structure": {"cell": {"a": 4.221, "b": 7.697, "c": 23.888}, "sites": [["Yb", "2a", 0, 0, 0], ["Yb", "2a", 0, 0, 0.2723], ["Yb", "2b", 0, 0.5, 0.0038], ["Yb", "2b", 0, 0.5, 0.2759], ["Yb", "4d", 0, 0.2501, 0.871], ["Yb", "4d", 0, 0.2566, 0.1447], ["Si", "2a", 0, 0, 0.3987], ["Si", "2a", 0, 0, 0.5917], ["Si", "2a", 0, 0, 0.6897], ["Si", "2b", 0, 0.5, 0.4015], ["Si", "2b", 0, 0.5, 0.6795], ["Si", "4d", 0, 0.2474, 0.4593], ["Si", "4d", 0, 0.255, 0.7451], ["Si", "4d", 0, 0.2923, 0.5583]], "relaxed_in": "r²SCAN", "starting_structure": "a calculated one from the Materials Project", "slab": {"atoms": 38, "thickness_A": 14.7, "surface_cell": {"a": 4.22, "b": 12.72, "gamma": 80.5}}}, "values": {"mean_surface_energy_J_per_m2": 1.12, "work_function_eV": [4.09, 3.76], "mean_tensile_surface_stress_averaged_over_directions_N_per_m": 1.2, "outer_atoms_move_out_from_slab_middle_A": [{"Si": -0.01}, {"Si": 0.01}]}, "ground_state": {"method": "r²SCAN", "program": "dft", "energy_above_hull_meV_per_atom": 5, "magnetic_order": "none"}, "notes_on_the_results": {"notes": ["The cut breaks 18.9 Yb–Si (2.90 to 3.03 Å), 5.7 Si–Si (2.39 to 2.45 Å) and 5.7 Yb–Yb (3.63 to 3.70 Å) bonds per nm², for the two new faces together.", "Another cut of this face gives 1.1 J/m², as the mean of its two sides.", "The remaining notes are on the crystal's structure and ground state.", "Spin–orbit coupling takes the ground state's density of states at the Fermi level from 0.78 to 2.35 per eV per atom. So large a change may come from a sharp peak, and is then unreliable."]}, "run_times": {"this_property": ["The learned potential PET-OMat, first guess at the structure, which DFT may not use (19 atoms): 11 s on 4 vCPUs (AMD EPYC).", "The learned potential PET-OMat, screening and relaxations of candidate slabs, 3 runs (at most 112 atoms): from 95 s (1 face) to 2.7 min (15 faces) on 16 vCPUs (Intel Xeon), summing to 6.0 min.", "r²SCAN relaxation in a fixed cell, 5 runs (cell with vacuum): from 38 s (19 atoms, 45 k-points, 4 steps) to 4.3 min (38 atoms, 27 k-points, 8 steps) on 16 vCPUs, summing to 12 min.", "r²SCAN single point, 8 runs: from 34 s (19 atoms, 104 k-points, cell with vacuum) to 4.4 min (38 atoms, 52 k-points, cell with vacuum) on 16 vCPUs (Intel Xeon), summing to 22 min.", "Together these used 11 vCPU-hours.", "These runs were for 5 cuts of its faces together."]}}